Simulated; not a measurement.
{"formula": "Ti6Ni5Rh", "space_group": "C2/m", "property": "relaxed structure and formation energy", "method": {"name": "r²SCAN", "program": "dft", "known_error": "On magnetic metals in our tests, it missed measured formation enthalpies by 0.08 eV per atom and volumes by 2% on average. Its competing phases and elements may have used any of our builds. Put on one zero, their energies agreed within 0.13 meV per atom in nine of ten, but about one magnetic run in fifty ended in another state."}, "notes": ["A learned potential took the relaxation's first steps, and DFT finished it. No distortion of lower symmetry was looked for, except any that an order of spins or orbitals brings, so the crystal may be unstable against one.", "The hull is built from a list of measured and predicted phases of these elements, in the same method. Most of those were relaxed by a learned potential and then loosely by DFT, which in a few left the potential's cell as it was.", "In our tests the cohesive energies of 22 transition metals missed by 0.4 eV per atom on average, and a compound carries its elements' errors in proportion.", "The states at the Fermi level are averaged over about 0.1 eV.", "A label such as Ti1 counts that element's sites, in the structure's order.", "The formation energy is relative to ω-Ti (lower in r²SCAN than its usual form), ferromagnetic fcc Ni and fcc Rh.", "Our list of phases has no other structure of this formula, so none was compared."], "caution": "Some of these results are doubtful; see the notes after them.", "values": {"formation_energy_eV_per_atom": -0.431, "energy_above_hull_meV_per_atom": 46, "cohesive_energy_eV_per_atom": 5.17, "band_gap_eV": 0.0, "states_at_fermi_level_per_eV_per_atom": 0.96, "unenhanced_sommerfeld_coefficient_mJ_per_K2_per_mol_of_atoms": 2.26, "density_g_per_cm3": 6.98, "volume_Å3_per_atom": 13.55, "magnetic_order": "ferromagnetic", "kind_of_order_is_decided_in_this_method": false, "net_moment_μB_per_formula_unit": 2.06, "dimensions_of_bonding": 3, "is_polar": false, "nearest_neighbours_Å": {"Ti–Ni": 2.5, "Ti–Rh": 2.63}, "neighbours": {"Ti1": "6 Ni (2 at 2.51, 2 at 2.57 and 2 at 2.65 Å), 2 Rh at 2.67 Å and 4 Ti (1 at 2.79, 1 at 2.86 and 2 at 2.99 Å)", "Ti2": "7 Ni at 2.50 to 2.83 Å, 1 Rh at 2.63 Å and 5 Ti at 2.78 to 3.22 Å", "Ni1": "8 Ti (4 at 2.62 and 4 at 2.65 Å), 2 Ni at 2.74 Å and 2 Rh at 2.82 Å [cuboctahedron]", "Ni2": "8 Ti at 2.50 to 2.83 Å and 4 Ni (2 at 2.74 and 2 at 2.83 Å) [anticuboctahedron]", "Ni3": "8 Ti at 2.53 to 2.81 Å, 3 Ni (1 at 2.74 and 2 at 2.83 Å) and 1 Rh at 2.80 Å [anticuboctahedron]", "Rh": "8 Ti (4 at 2.63 and 4 at 2.67 Å) and 4 Ni (2 at 2.80 and 2 at 2.82 Å) [cuboctahedron]"}, "lowest_mixture_of_other_formulas": [{"formula": "TiNi", "space_group": "Cmcm", "share_of_atoms": 0.583, "formation_energy_eV_per_atom": -0.4, "structure_is_from": "the Materials Project"}, {"formula": "Ti2Rh", "space_group": "I4/mmm", "share_of_atoms": 0.25, "formation_energy_eV_per_atom": -0.667, "structure_is_from": "the Materials Project"}, {"formula": "TiNi3", "space_group": "P6_3/mmc", "share_of_atoms": 0.167, "formation_energy_eV_per_atom": -0.465, "structure_is_from": "the Materials Project"}], "energy_above_that_mixture_meV_per_atom": 46}, "structure": {"cell": {"a": 13.391, "b": 5.649, "c": 4.518, "beta": 107.99}, "sites": [["Ti", "4g", 0, 0.2465, 0], ["Ti", "8j", 0.1729, 0.2486, 0.712], ["Ni", "2c", 0, 0, 0.5], ["Ni", "4i", 0.1608, 0, 0.2432], ["Ni", "4i", 0.3353, 0, 0.7585], ["Rh", "2d", 0, 0.5, 0.5]], "relaxed_in": "r²SCAN", "before_relaxation": {"source": "a calculated one from the Alexandria database", "space_group": "C2/m", "cell": {"a": 13.577, "b": 5.635, "c": 4.548, "beta": 107.68}, "sites": [["Ti", "4g", 0, 0.2464, 0], ["Ti", "8j", 0.1721, 0.2488, 0.7118], ["Ni", "2c", 0, 0, 0.5], ["Ni", "4i", 0.1626, 0, 0.24], ["Ni", "4i", 0.3351, 0, 0.7634], ["Rh", "2d", 0, 0.5, 0.5]]}}, "notes_on_the_results": {"notes": ["The magnetic order is undecided, since the lowest states are too close to rank with confidence. DFT often gives a metal weak moments that the real one lacks, so this one's may not be real."]}, "run_times": {"relaxation_and_ground_state": ["The learned potential PET-OMat, first guess at the structure, which DFT may not use (12 atoms): 11 s on 4 vCPUs (AMD EPYC).", "r²SCAN single point, 2 runs (12 atoms): 18 s (192 k-points, light settings) and 25 s (60 k-points, spin-polarised) on 4 vCPUs (AMD EPYC).", "r²SCAN single point, 9 runs: from 10 s (12 atoms, 192 k-points, spin-polarised, light settings) to 98 s (24 atoms, 120 k-points, spin-polarised, light settings) on 16 vCPUs (AMD EPYC), summing to 4.4 min.", "r²SCAN relaxation, 2 runs (12 atoms, 243 k-points): 23 s (6 steps) and 47 s (spin-polarised, 8 steps) on 16 vCPUs (AMD EPYC).", "r²SCAN single point with band energies (12 atoms, 576 k-points, bands at 374 k-points, spin-polarised): 53 s on 16 vCPUs (AMD EPYC).", "Together these used 1.8 vCPU-hours."]}}